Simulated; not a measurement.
{"formula": "Si", "space_group": "I-43m", "property": "relaxed structure and formation energy", "method": {"name": "r²SCAN", "program": "dft", "known_error": "On elements in our tests, it missed measured volumes by 1.5% on average. Its competing phases and elements may have used any of our builds. Put on one zero, their energies agreed within 0.13 meV per atom in nine of ten, but about one magnetic run in fifty ended in another state."}, "notes": ["A learned potential took the relaxation's first steps, and DFT finished it. No distortion of lower symmetry was looked for, except any that an order of spins or orbitals brings, so the crystal may be unstable against one.", "The hull is built from a list of measured and predicted phases of these elements, in the same method. Most of those were relaxed by a learned potential and then loosely by DFT, which in a few left the potential's cell as it was.", "A label such as Si1 counts that element's sites, in the structure's order.", "The formation energy is relative to diamond Si.", "The gap in r²SCAN is typically 20 to 30% too narrow, by our tests."], "values": {"formation_energy_eV_per_atom": 0.108, "energy_above_hull_meV_per_atom": 108, "cohesive_energy_eV_per_atom": 4.56, "band_gap_eV": 1.5, "gap_is_direct": false, "least_direct_gap_eV": 1.61, "density_g_per_cm3": 2.11, "volume_Å3_per_atom": 22.14, "magnetic_order": "none", "dimensions_of_bonding": 3, "is_polar": false, "nearest_neighbours_Å": {"Si–Si": 2.34}, "neighbours": {"Si1": "4 Si at 2.37 Å [tetrahedron]", "Si2": "4 Si (3 at 2.34 and 1 at 2.37 Å) [tetrahedron]", "Si3": "4 Si at 2.36 Å [tetrahedron, angles 90 to 120°]", "Si4": "4 Si (1 at 2.34, 2 at 2.36 and 1 at 2.41 Å) [tetrahedron, angles 98 to 120°]"}}, "measured": ["Measured on Si (phase not stated): band gap 1.17 eV (near 0 K).", "Measured on Si (Fd-3m): band gap 1.12 eV (298 K, undoped).", "Measured on Si (phase not stated): band gap 1.1 eV (indirect, bulk).", "Measured on Si (diamond structure, Fd-3m): cohesive energy 4.63 eV per atom.", "Measured on Si (diamond, Fd-3m): cohesive energy 4.66 eV per atom (0 K).", "Measured on Si (Fd-3m): cohesive energy 4.63 eV per atom (0 K).", "Measured on Si (diamond cubic, Fd-3m): density 2.34 g/cm³ (293 K).", "Measured on Si (phase not stated): density 2.33 g/cm³ (77 K).", "Measured on Si (Fd-3m): density 2.3 g/cm³ (298 K, rounded value).", "Measured on Si (phase not stated): smallest direct gap 3.4 eV (4.2 K, at Γ point).", "Measured on Si (phase not stated): smallest direct gap 3.4 eV (4 K).", "Measured on Si (phase not stated): smallest direct gap 3.4 eV (4.2 K, at the Γ point).", "Measured on Si (Fd-3m): volume 20.02 Å³/atom (300 K, diffraction).", "Measured on Si (Fd-3m): volume 20.02 Å³/atom (298 K, diffraction).", "Measured on Si (Fd-3m): volume 20.02 Å³/atom (diffraction)."], "structure": {"cell": {"a": 10.061}, "sites": [["Si", "2a", 0, 0, 0], ["Si", "8c", 0.1357, 0.1357, 0.1357], ["Si", "12d", 0.25, 0.5, 0], ["Si", "24g", 0.0847, 0.0847, 0.3567]], "relaxed_in": "r²SCAN", "before_relaxation": {"source": "a calculated one from the Alexandria database", "space_group": "I-43m", "cell": {"a": 10.098}, "sites": [["Si", "2a", 0, 0, 0], ["Si", "8c", 0.1356, 0.1356, 0.1356], ["Si", "12d", 0.25, 0.5, 0], ["Si", "24g", 0.0845, 0.0845, 0.3569]]}}, "notes_on_the_results": {"notes": ["Another structure of this formula, a measured one (COD 4104917) in space group Fd-3m, lies 108 meV per atom below the crystal. That structure has a formation energy of 0.000 eV per atom and 20.2 Å³ per atom, and is listed with 2 atoms in its primitive cell. On its own mesh of k-points, that structure's gap is 0.8 eV in r²SCAN (a full calculation, which looks between those k-points, may find it up to 1 eV narrower, or closed).", "No moments survive from a start with parallel spins.", "The band gap is indirect, from N to a point near k = (0.76, 0.01, 0.01). The least direct gap lies at a point near k = (0.84, 0.15, 0.08). Here k is in the reciprocal axes of the conventional cell."]}, "run_times": {"relaxation_and_ground_state": ["The learned potential PET-MAD, first guess at the structure, which DFT may not use (23 atoms): 13 s on 4 vCPUs (AMD EPYC).", "r²SCAN single point, 2 runs (23 atoms): 13 s (3×3×3 k-mesh, spin-polarised) and 14 s (5×5×5 k-mesh) on 4 vCPUs (AMD EPYC).", "r²SCAN relaxation (23 atoms, 3×3×3 k-mesh, 4 steps): 12 s on 4 vCPUs (AMD EPYC).", "r²SCAN single point with band energies, 4 runs (23 atoms, 3×3×3 k-mesh): from 9 s (bands at 22 k-points) to 16 s (bands at 57 k-points) on 16 vCPUs (AMD EPYC), summing to 50 s.", "Together these used 17 vCPU-minutes."]}}